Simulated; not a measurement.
{"formula": "TaSb3S8", "space_group": "R-3m", "property": "plasma frequency and Fermi velocity", "method": {"name": "r²SCAN+rVV10", "program": "The DFT code and BoltzTraP2 26.3.1", "known_error": "In our tests on 28 metals, its plasma frequencies missed the measured ones by 13% in the median and were mostly too high, most of all in the magnets Fe and FeSn, at 1.7 and 2.6 times the measured."}, "notes": ["BoltzTraP2 interpolated the bands from 580 irreducible k-points. The sums over the Fermi surface are at 300 K, without spin–orbit coupling. The plasma frequency is Drude's, unscreened. All electrons are taken to have one mean free path λ, which isn't calculated. Correlations that make electrons heavier are left out."], "structure": {"cell": {"a": 7.429, "c": 17.785}, "sites": [["Ta", "3a", 0, 0, 0], ["Sb", "9e", 0.5, 0, 0], ["S", "6c", 0, 0, 0.2465], ["S", "18h", 0.1561, 0.8439, 0.0798]], "relaxed_in": "r²SCAN+rVV10", "starting_structure": "a calculated one from the Alexandria database"}, "values": {"plasma_frequency_eV": 2.9, "rms_fermi_velocity_1e5_m_per_s": 4.67, "resistivity_times_mean_free_path_1e-16_ohm_m2": 28.9, "lowest_plasma_frequency_eV": 0.75, "highest_plasma_frequency_eV": 3.51, "resistivity_times_mean_free_path_along_best_axis_1e-16_ohm_m2": 19.8, "resistivity_times_mean_free_path_along_worst_axis_1e-16_ohm_m2": 377}, "ground_state": {"method": "r²SCAN+rVV10", "program": "dft", "energy_above_hull_meV_per_atom": 50, "magnetic_order": "none"}, "notes_on_the_results": {"notes": ["The plasma frequency is 3.51 eV in the ab plane and 0.75 along c, with a root mean square of 2.90. On their own k-mesh, these sums have 0.35 states per eV and atom at the Fermi level.", "The resistivity times λ is 19.8 × 10⁻¹⁶ Ω m² in the ab plane and 377 along c, with a harmonic mean of 28.9."]}, "run_times": {"this_property": ["r²SCAN+rVV10 single point with band energies, 7 runs (12 atoms, 196 k-points): from 11 s (bands at 44 k-points) to 23 s (bands at 320 k-points) on 16 vCPUs (AMD EPYC), summing to 2.0 min.", "BoltzTraP2, band interpolation and Boltzmann transport, 4 runs (12 atoms, 3 bands): from 3 s (44 irreducible k-points) to 5 s (580 irreducible k-points) on 4 vCPUs (AMD EPYC), summing to 15 s.", "Together these used 34 vCPU-minutes."]}}